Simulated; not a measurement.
{"formula": "Al2SiO5", "space_group": "P-1", "property": "refractive index and optical absorption", "method": {"name": "r²SCAN by independent particles, moved to HSE06's gap, without excitons, local fields, phonons or spin–orbit coupling", "program": "dft", "known_error": "In our tests on 54 crystals with direct gaps over 1.2 eV, it missed the refractive index measured below the gap by 3% on average, while Abbe numbers were about a quarter too high, and absorption near the edge was often only half the measured."}, "notes": ["The onsets share the error of HSE06's gap. In our tests on 19 crystals other than halides to which it gave over 6 eV, HSE06 missed the measured gap, mostly an edge of absorption, by 0.65 eV on average, and was usually too narrow.", "The remaining notes are on the crystal's structure and ground state.", "The gap in r²SCAN is typically 20 to 30% too narrow, by our tests."], "structure": {"cell": {"a": 5.572, "b": 7.126, "c": 7.851, "alpha": 74, "beta": 89.97, "gamma": 78.88}, "sites": [["Al", "2i", 0.042, 0.3246, 0.296], ["Al", "2i", 0.1405, 0.9004, 0.3864], ["Al", "2i", 0.3357, 0.1115, 0.083], ["Al", "2i", 0.4504, 0.7028, 0.6988], ["Si", "2i", 0.2065, 0.7037, 0.065], ["Si", "2i", 0.3106, 0.2912, 0.6684], ["O", "2i", 0.0344, 0.2911, 0.0533], ["O", "2i", 0.0711, 0.2823, 0.5547], ["O", "2i", 0.1392, 0.8785, 0.6307], ["O", "2i", 0.1669, 0.8914, 0.1524], ["O", "2i", 0.2558, 0.4983, 0.2309], ["O", "2i", 0.2555, 0.501, 0.7249], ["O", "2i", 0.3192, 0.1224, 0.3151], ["O", "2i", 0.3711, 0.1094, 0.8532], ["O", "2i", 0.4353, 0.7167, 0.9354], ["O", "2i", 0.4549, 0.7249, 0.4546]], "relaxed_in": "r²SCAN", "starting_structure": "a measured one from the Crystallography Open Database"}, "values": {"refractive_index_at_long_wavelengths": 1.67, "electronic_permittivity": 2.8, "refractive_index_at_589_nm": 1.68, "refractive_index_at_589_nm_by_polarisation": {"perpendicular to the ac plane": 1.68, "at 26° from c": 1.68, "at 25° from a": 1.69}, "birefringence_at_long_wavelengths": 0.016, "birefringence_at_589_nm": 0.017, "abbe_number": 94, "onset_of_direct_absorption_at_1_per_μm_eV": 8.04, "onset_above_band_gap_eV": 0.34, "onset_of_direct_absorption_at_10_per_μm_eV": 8.9, "direct_absorption_at_589_nm_per_μm": 0, "efficiency_of_an_ideal_solar_cell_0.5_μm_thick_by_direct_absorption_percent": 0.0}, "measured": ["Measured: refractive index 1.72 (kyanite, natural mineral).", "Measured: refractive index 1.72 (kyanite, at 589 nm).", "Measured: size of the birefringence 0.016 (kyanite, single crystal, at 589 nm, maximum birefringence).", "Measured: size of the birefringence 0.016 (kyanite, single crystal, at 589 nm)."], "ground_state": {"method": "r²SCAN", "program": "dft", "energy_above_hull_meV_per_atom": 0, "magnetic_order": "none"}, "notes_on_the_results": {"notes": ["Every transition is moved up by 1.08 eV, which makes the least direct gap 7.82 eV, as in HSE06. The band gap in HSE06 is 7.70 eV, and without phonons nothing is absorbed between the two.", "The transition across r²SCAN's least direct gap, at Γ, is forbidden or nearly so: its Kane energy 2|p|²/m is under 0.01 eV. The first transition at that point whose mean Kane energy is 1 eV or more lies 0.13 eV higher.", "The polarisations' onsets lie close together: their spread, from where one reaches 1 per μm to where all do, is 0.08 eV."]}, "run_times": {"this_property": ["HSE06 single point with band energies (32 atoms, 24 k-points, bands at 1 k-point): 61 s on 16 vCPUs (AMD EPYC).", "r²SCAN single point with independent-particle optics, 2 runs (32 atoms, 60 k-points): 9 s (1 k-point for the optics, 59 empty bands) and 5.4 min (83 empty bands) on 16 vCPUs.", "Together these used 1.7 vCPU-hours."]}}